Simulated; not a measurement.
{"formula": "Ba2Hf3O8", "space_group": "C2/m", "property": "point defect", "of": {"defect": "interstitial Hf"}, "method": {"name": "DD-RSH-CAM supercell at one k-point, with the atoms held where r²SCAN left them after a search in PBEsol, and corrected for its size", "program": "VASP 6.6.1, with our DFT code for the band gap and the permittivities, and pydefect 0.10.1 for the correction"}, "notes": ["Charges from +4 to +2 were calculated, in a supercell of 65 atoms whose images lie 10.2 Å apart. There, at one mean-value k-point, away from Γ, VASP relaxed seven defect structures with PBEsol, and then, with r²SCAN, the best at each charge that the defect held. A relaxation stops, often at its first step in the second functional, once it is predicted to gain under 4 meV more in the first or 8 meV in the second, and that gain is counted. One that runs out of steps may have up to 50 meV left. The size correction (after Kumagai and Oba) uses a static permittivity of 11.3 to 19.7 by axis.", "Where Hf has a partly filled d or f shell, its levels are less sure, since its structures and spins come from semilocal functionals, and a hybrid too can misplace such a shell.", "Each charge's spin was chosen at a k-point that splits degenerate levels, and in PBEsol unless another came close there, so a higher one may be the true one. Only its likeliest places were calculated, so a lower one may have been missed. Only the nearest neighbours are listed, so longer bonds may be left out.", "The remaining notes are on the crystal's structure and ground state.", "The gap in r²SCAN is typically 20 to 30% too narrow, by our tests."], "caution": "Some of these results are doubtful; see the notes after them.", "structure": {"cell": {"a": 12.556, "b": 6.561, "c": 5.521, "beta": 110.33}, "sites": [["Ba", "4i", 0.2811, 0, 0.8343], ["Hf", "2a", 0, 0, 0], ["Hf", "4h", 0, 0.2616, 0.5], ["O", "4i", 0.0907, 0, 0.402], ["O", "4i", 0.3995, 0, 0.5268], ["O", "8j", 0.0947, 0.2153, 0.8855]], "relaxed_in": "r²SCAN", "starting_structure": "a calculated one from the Alexandria database"}, "values": {"host_band_gap_eV": 7.26, "stable_charges": null, "transition_levels": [{"charges": "+4/+3", "above_valence_band_eV": 5.06, "below_conduction_band_eV": 2.21}, {"charges": "+3/+2", "above_valence_band_eV": 6.24, "below_conduction_band_eV": 1.02}, {"charges": "+2/+1", "above_valence_band_eV": null, "below_conduction_band_eV": null}, {"charges": "+1/0", "above_valence_band_eV": null, "below_conduction_band_eV": null}]}, "ground_state": {"method": "r²SCAN", "program": "our DFT code", "energy_above_hull_meV_per_atom": 104, "magnetic_order": "none"}, "notes_on_the_results": {"notes": ["VASP then ran DD-RSH-CAM on three of the defect's structures and on the perfect cell, with the atoms held. Those are the states that were stable in r²SCAN or might become so, with any other spin that lay lowest in PBEsol but that neither of the two could hold, and the hybrid hasn't tested any other charge. The valence-band top is the perfect cell's highest level, moved by r²SCAN's step from its k-point to the true top, and the gap of 7.3 eV is DD-RSH-CAM's by our DFT code. These values leave out spin–orbit coupling, which hardly changes the ground state's gap. DD-RSH-CAM's share of exact exchange falls from 100% at short range to 28% at long range, which is the inverse of the crystal's electronic permittivity, and is half way between at 0.3 Å. Where a band edge is made of d levels whose shell isn't full, DD-RSH-CAM's gap can be far too wide: by 1 to 3 eV in the monoxides from MnO to NiO (Liu et al., 2020, J. Phys.: Condens. Matter 32, 015502). In our tests it is 0.7 eV too wide in TiO₂, whose shell is empty, and in LiCoO₂, whose cobalt has no moment, it is 6.5 eV where HSE06 gives 4.2.", "As the Fermi level rises through the gap, the defect's charge seems to go from +4 to +3, then +2, then +1, then 0. (+4/+3) lies 5.06 eV above the valence-band top and 2.21 eV below the conduction-band bottom. (+3/+2) lies 6.24 eV above the valence-band top and 1.02 eV below the conduction-band bottom. (+2/+1) isn't settled: at a charge of +1, its electron might trap itself in so polar a crystal, and no distortion that would trap it was calculated. (+1/0) isn't settled: at a charge of +1, its electron might trap itself in so polar a crystal, and no distortion that would trap it was calculated. It isn't known whether the defect can turn negative.", "Counting from the valence-band top, the study from r²SCAN's energies, in HSE06's gap of 5.7 eV, has (+4/+3) at 3.95 eV; (+3/+2) at 4.86 eV; (+2/+1) not settled; (+1/0) not settled. That puts (+4/+3) 1.76 eV and (+3/+2) 0.84 eV below HSE06's conduction-band bottom. Not all of that study's levels are settled.", "At a charge of +4, it has 6 O at 2.09 Å. At a charge of +3, with one unpaired electron and 69% of the atoms' spin on one Hf, it has 6 O at 2.15 Å. At a charge of +2, it has 6 O at 2.16 Å."], "on_the_method": {"known_error": "This sort of defect wasn't checked systematically, but donors' levels deeper than 0.1 eV were 0.4 eV from measured ones on average, and anion vacancies' 0.2 eV."}}, "run_times": {"this_property": ["Our DFT code, r²SCAN DFPT permittivity and Born charges with their ground state (13 atoms, 48 k-points, further k-points of its own for the field's response): 50 s on 4 vCPUs (Intel Xeon Platinum 8488C).", "Our DFT code, RPA@r²SCAN dielectric matrix at one q-point with its ground state (13 atoms, 4 k-points, 890 empty bands, 150 eV screening cutoff): 35 s on 16 vCPUs (Intel Xeon).", "Our DFT code, DD-RSH-CAM single point (13 atoms, 30 k-points): 53 s on 16 vCPUs (Intel Xeon).", "Our DFT code, DD-RSH-CAM's screened stand-in single point with band energies (13 atoms, 30 k-points, bands at 5 k-points): 2.1 min on 16 vCPUs (Intel Xeon).", "Our DFT code, r²SCAN single point (13 atoms, 48 k-points): 9 s on 4 vCPUs (Intel Xeon Platinum 8375C).", "Our DFT code, HSE06 single point with band energies (13 atoms, 30 k-points, bands at 5 k-points): 1.7 min on 16 vCPUs (Intel Xeon).", "Our DFT code, r²SCAN single point with band energies (13 atoms, 100 k-points, bands at 4 k-points): 18 s on 4 vCPUs (Intel Xeon).", "Our DFT code, r²SCAN DFPT Γ-point phonons, permittivity and Born charges with their ground state (13 atoms, 48 k-points, further k-points of its own for the field's response): 4 s on one H100 GPU.", "pydefect, finite-size charge corrections, 13 runs: 2 to 3 s each on 4 vCPUs, summing to 28 s.", "Its runs, timed or not, include those on the perfect crystal, and the semilocal search for the defect's structures."]}}